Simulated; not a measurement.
{"material": "GaN with Sc on 50% of the cation sites, with the dopants in quasi-random arrangement 4, stress-free", "series": ["GaN with 24 Sc on cation sites, in a cell of 48 formula units, stress-free: the dopants' arrangement changes", "GaN with n Sc on cation sites, in a cell of 48 formula units, with the dopants in quasi-random arrangement 4, stress-free: the number n changes"], "method": "Plane-wave PAW DFT in our DFT code, with static nuclei, in a neutral periodic cell of 48 formula units, Ga24Sc24N48. Structures were searched with the learned potential PET-MAD, which also proposed the steps, and relaxed on r²SCAN+rVV10's forces at the k-point (¼, ¼, ¼). Values in r²SCAN, PBEsol and LDA are each relaxed again in that functional, on its own lattice, and HSE06's are single points on the r²SCAN+rVV10 structures. Energies, gaps and charges are taken on four k-points that include Γ, after a search for lower electronic states, which also tries spin in the main method, and in the others if the gap is narrow. A gap is between the last filled and the first empty level there, a defect's included. The smooth cutoff is centred at 570 eV, or 510 eV in HSE06. The cell's size and c/a are free, and it keeps its hexagonal or cubic shape. The cations are in one fixed quasi-random arrangement. Coordinations are Hoppe's effective ones, with their weighted bond lengths. The layered structure is the wurtzite's own cell, relaxed with each column's mean buckling held at zero, so it needn't be a minimum. Rock salt and zinc blende have a quasi-random arrangement of their own. Two cells' levels are lined up by the mean electrostatic potential at their N atoms. There is no vibrational, surface or interface energy.", "known_errors": ["The checks against measurements give mean differences, for r²SCAN+rVV10 unless another method is named. Our marks were set beforehand. A value's is in brackets, and changes between compositions or stresses have to be within 50% of their size, with 80% going the right way.", "The lattice constant a, against AlScN and GaScN films: 0.8% off on 13 values (mark 1%); the changes are 31% off; 9 of 9 go the right way. This met our marks.", "The ratio c/a, against AlScN, AlBN, GaScN and ZnMgO films: 0.9% off on 20 values (mark 1.5%); the changes are 33% off; 12 of 12 go the right way. This met our marks.", "The HSE06 gap, against AlScN, AlBN, AlYN and ZnMgO films: 12% off on 13 values (mark 10%); the changes are 39% off; 7 of 8 go the right way. This missed our marks.", "The dopant's share past which rock salt is lower than wurtzite, against where it first appears in films: 33% off on 4 values (mark 25%). This missed our marks. It's 49% against 35 to 40% in AlScN, 37% against 58% in ZnMgO, and 19% against 30% in AlCrN.", "Other dopants weren't checked, nor the effects of vacancies or strain.", "VASP's r²SCAN+rVV10 differs by 1% on 7 energies (of 339 meV per formula unit on average).", "In undoped crystals, on 33 energies (of 350 meV per formula unit on average), the differences from the RPA are 3% for r²SCAN+rVV10, 5% for r²SCAN, 9% for PBEsol, 6% for LDA and 4% for HSE06.", "A doped cell's stress-free phases are searched twice, the second time harder. So a lower form may remain.", "Another quasi-random arrangement of the dopants changed 36 energies between phases by 5% on average, and 27 meV per formula unit at most."], "energy_over_the_wurtzite_phase_meV_per_formula_unit": {"layered hexagonal (held flat)": {"r²SCAN+rVV10": 81.7, "r²SCAN": 92.6, "PBEsol": 66.4, "LDA": 61.0, "HSE06": 89.4, "methods_agree_on_the_sign": "yes"}, "rock salt": {"r²SCAN+rVV10": 137.6, "r²SCAN": 192.5, "PBEsol": 121.9, "LDA": 102.7, "HSE06": 194.4, "methods_agree_on_the_sign": "yes"}, "zinc blende": {"r²SCAN+rVV10": 99.9, "r²SCAN": 96.6, "PBEsol": 93.9, "LDA": 99.1, "HSE06": 100.4, "methods_agree_on_the_sign": "yes"}}, "lowest_of_these": {"r²SCAN+rVV10": "wurtzite", "r²SCAN": "wurtzite", "PBEsol": "wurtzite", "LDA": "wurtzite", "HSE06": "wurtzite"}, "changes": {"from": "GaN with Sc on 50% of the cation sites, stress-free", "the wurtzite phase's own energy, in meV per formula unit": {"r²SCAN+rVV10": -7.0, "r²SCAN": -6.4, "PBEsol": -7.0, "LDA": -8.4, "HSE06": -6.0, "methods_agree_on_the_sign": "yes"}, "the layered hexagonal (held flat) phase's energy over the wurtzite phase's, in meV per formula unit": {"r²SCAN+rVV10": 3.0, "r²SCAN": 2.0, "PBEsol": 2.1, "LDA": 3.4, "HSE06": 1.5, "methods_agree_on_the_sign": "too close to tell"}, "the rock salt phase's energy over the wurtzite phase's, in meV per formula unit": {"r²SCAN+rVV10": 2.6, "r²SCAN": 1.9, "PBEsol": 2.4, "LDA": 3.5, "HSE06": 1.8, "methods_agree_on_the_sign": "too close to tell"}, "the zinc blende phase's energy over the wurtzite phase's, in meV per formula unit": {"r²SCAN+rVV10": 1.2, "r²SCAN": 0.5, "PBEsol": 1.3, "LDA": 2.4, "HSE06": 0.4, "methods_agree_on_the_sign": "too close to tell"}, "the wurtzite phase's gap, in eV": {"r²SCAN+rVV10": -0.03, "r²SCAN": -0.02, "PBEsol": -0.04, "LDA": -0.04, "HSE06": -0.04, "methods_agree_on_the_sign": "too close to tell"}, "the wurtzite phase's last filled and first empty levels, in eV": {"HSE06": [0.07, 0.02]}}, "phases": {"wurtzite": {"search": "PET-MAD relaxed 51 starts, of which 51 kept this phase, and r²SCAN+rVV10 refined 2.", "r²SCAN+rVV10": {"a_A": 3.389, "c_A": 5.064, "c_over_a": 1.494, "mean_u": 0.4031, "least_and_most_buckling_of_a_column_A": [0.38, 0.59], "volume_per_cation_site_A3": 25.19, "by_element": {"Ga": {"coordination": 4.0, "bond_A": 1.966, "bader_charge_e": 1.63}, "Sc": {"coordination": 4.0, "bond_A": 2.088, "bader_charge_e": 1.89}, "N": {"coordination": 3.9, "bond_A": 2.018, "bader_charge_e": -1.76}}}, "r²SCAN": {"a_A": 3.389, "c_A": 5.107}, "PBEsol": {"a_A": 3.389, "c_A": 5.049}, "LDA": {"a_A": 3.368, "c_A": 4.957}, "gap_eV": {"r²SCAN+rVV10": 3.04, "r²SCAN": 3.09, "PBEsol": 2.59, "LDA": 2.7, "HSE06": 3.81}}, "layered hexagonal (held flat)": {"r²SCAN+rVV10": {"a_A": 3.515, "c_A": 4.522, "c_over_a": 1.286, "mean_u": 0.5, "least_and_most_buckling_of_a_column_A": [0.0, 0.0], "volume_per_cation_site_A3": 24.19, "by_element": {"Ga": {"coordination": 4.1, "bond_A": 2.016, "bader_charge_e": 1.66}, "Sc": {"coordination": 4.8, "bond_A": 2.136, "bader_charge_e": 1.89}, "N": {"coordination": 4.4, "bond_A": 2.074, "bader_charge_e": -1.77}}}, "r²SCAN": {"a_A": 3.52, "c_A": 4.538}, "PBEsol": {"a_A": 3.514, "c_A": 4.509}, "LDA": {"a_A": 3.484, "c_A": 4.462}, "gap_eV": {"r²SCAN+rVV10": 1.96, "r²SCAN": 1.97, "PBEsol": 1.56, "LDA": 1.51, "HSE06": 2.76}, "last_filled_and_first_empty_levels'_shifts_from_the_wurtzite_phase_eV": {"HSE06": [0.84, -0.22]}}, "rock salt": {"search": "PET-MAD relaxed 51 starts, of which 51 kept this phase, and r²SCAN+rVV10 refined 2.", "r²SCAN+rVV10": {"a_A": 4.363, "volume_per_cation_site_A3": 20.76, "by_element": {"Sc": {"coordination": 6.0, "bond_A": 2.204, "bader_charge_e": 1.91}, "Ga": {"coordination": 5.9, "bond_A": 2.152, "bader_charge_e": 1.68}, "N": {"coordination": 5.9, "bond_A": 2.176, "bader_charge_e": -1.79}}}, "r²SCAN": {"a_A": 4.372}, "PBEsol": {"a_A": 4.357}, "LDA": {"a_A": 4.319}, "gap_eV": {"r²SCAN+rVV10": 1.72, "r²SCAN": 1.74, "PBEsol": 1.27, "LDA": 1.21, "HSE06": 2.5}, "last_filled_and_first_empty_levels'_shifts_from_the_wurtzite_phase_eV": {"HSE06": [0.61, -0.71]}}, "zinc blende": {"search": "PET-MAD relaxed 51 starts, of which 51 kept this phase, and r²SCAN+rVV10 refined 2.", "r²SCAN+rVV10": {"a_A": 4.676, "volume_per_cation_site_A3": 25.57, "by_element": {"Sc": {"coordination": 4.0, "bond_A": 2.082, "bader_charge_e": 1.87}, "Ga": {"coordination": 4.0, "bond_A": 1.97, "bader_charge_e": 1.6}, "N": {"coordination": 3.9, "bond_A": 2.019, "bader_charge_e": -1.74}}}, "r²SCAN": {"a_A": 4.686}, "PBEsol": {"a_A": 4.672}, "LDA": {"a_A": 4.629}, "gap_eV": {"r²SCAN+rVV10": 3.11, "r²SCAN": 3.14, "PBEsol": 2.69, "LDA": 2.69, "HSE06": 3.91}, "last_filled_and_first_empty_levels'_shifts_from_the_wurtzite_phase_eV": {"HSE06": [-0.38, -0.29]}}}, "r²SCAN+rVV10_structure_of_the_wurtzite_phase": {"cell_A": [[10.168, 0.0, 0.0], [0.0, 11.741, 0.0], [0.0, 0.0, 10.128]], "fractional_positions": {"Ga": "0.0005 0.9976 0.0029; 0.9975 0.1641 0.2569; 0.1673 0.4239 0.2633; 0.9935 0.9996 0.5047; 0.0042 0.1598 0.7508; 0.1625 0.7557 0.0099; 0.0014 0.6693 0.2536; 0.1653 0.9222 0.2532; 0.9977 0.6764 0.7526; 0.1524 0.9136 0.7547; 0.4962 0.2480 0.5132; 0.3249 0.1598 0.7608; 0.4987 0.7490 0.0026; 0.3302 0.6646 0.2575; 0.3363 0.5037 0.5103; 0.5070 0.7477 0.5048; 0.5111 0.9097 0.7618; 0.6702 0.9944 0.0077; 0.8346 0.2496 0.5118; 0.8402 0.4228 0.7598; 0.8386 0.7556 0.0012; 0.8327 0.7551 0.5065; 0.6752 0.6753 0.7574; 0.8340 0.9149 0.7587", "Sc": "0.1584 0.2512 0.0067; 0.1663 0.2443 0.4854; 0.1632 0.4126 0.7372; 0.0051 0.5096 0.9968; 0.9958 0.5050 0.4970; 0.1610 0.7567 0.4841; 0.3278 0.9905 0.9808; 0.5009 0.2479 0.9856; 0.3347 0.1626 0.2406; 0.4940 0.4169 0.2560; 0.3340 0.9979 0.5125; 0.5000 0.4185 0.7389; 0.3293 0.5087 0.9931; 0.4916 0.9079 0.2396; 0.3299 0.6803 0.7410; 0.8357 0.2398 0.9840; 0.6695 0.1675 0.2545; 0.8395 0.4101 0.2400; 0.6660 0.9895 0.4931; 0.6679 0.1581 0.7356; 0.6673 0.5052 0.9907; 0.6701 0.6685 0.2443; 0.8456 0.9154 0.2423; 0.6742 0.5030 0.5036", "N": "0.0137 0.0079 0.1937; 0.1584 0.2584 0.2215; 0.9837 0.1594 0.4495; 0.1754 0.4233 0.4640; 0.9935 0.9985 0.6973; 0.1669 0.2336 0.6950; 0.0046 0.1517 0.9409; 0.1653 0.4168 0.9406; 0.0108 0.5073 0.2084; 0.1664 0.7532 0.2098; 0.9865 0.6737 0.4448; 0.1577 0.9311 0.4457; 0.9933 0.5118 0.7060; 0.1519 0.7592 0.6880; 0.0011 0.6815 0.9451; 0.1486 0.9095 0.9454; 0.3229 0.9924 0.1890; 0.5027 0.2511 0.1921; 0.3465 0.1651 0.4470; 0.4970 0.4138 0.4728; 0.3331 0.9909 0.7252; 0.4861 0.2404 0.7120; 0.3255 0.1645 0.9579; 0.4977 0.4214 0.9449; 0.3220 0.5051 0.2025; 0.4883 0.7363 0.1933; 0.3438 0.6635 0.4555; 0.4923 0.9042 0.4455; 0.3305 0.5076 0.7057; 0.5145 0.7524 0.6986; 0.3276 0.6849 0.9458; 0.5135 0.9097 0.9568; 0.6672 0.9959 0.2070; 0.8429 0.2389 0.1896; 0.6653 0.1712 0.4722; 0.8347 0.4049 0.4468; 0.6694 0.9846 0.6983; 0.8457 0.2575 0.7095; 0.6659 0.1494 0.9432; 0.8384 0.4165 0.9572; 0.6661 0.4975 0.2026; 0.8471 0.7454 0.1905; 0.6715 0.6754 0.4502; 0.8422 0.9120 0.4462; 0.6799 0.5087 0.7135; 0.8354 0.7548 0.7005; 0.6707 0.6811 0.9521; 0.8348 0.9182 0.9551"}}, "run_times": ["one phase's search with PET-MAD, and its r²SCAN+rVV10 relaxations in our DFT code, 6 runs (96 atoms): 127 to 256 s each on 8 vCPUs (AMD EPYC, Intel Xeon).", "one route's r²SCAN+rVV10 relaxations and elastic bands in our DFT code, with starts and steps from PET-MAD (96 atoms): 1,008 s on 8 vCPUs (Intel Xeon).", "r²SCAN+rVV10 single points in our DFT code, with a search for lower electronic states and Bader charges (96 atoms): 1,527 s on 8 vCPUs (Intel Xeon).", "the phases, bands and saddle relaxed again in r²SCAN, in our DFT code, with steps from PET-MAD (96 atoms): 1,076 s on 8 vCPUs (Intel Xeon).", "r²SCAN single points in our DFT code, with a search for lower electronic states (96 atoms): 881 s on 8 vCPUs (Intel Xeon).", "the phases, bands and saddle relaxed again in PBEsol, in our DFT code, with steps from PET-MAD (96 atoms): 1,276 s on 8 vCPUs (Intel Xeon).", "PBEsol single points in our DFT code, with a search for lower electronic states (96 atoms): 315 s on 8 vCPUs (Intel Xeon).", "the phases, bands and saddle relaxed again in LDA, in our DFT code, with steps from PET-MAD (96 atoms): 877 s on 8 vCPUs (Intel Xeon).", "LDA single points in our DFT code, with a search for lower electronic states (96 atoms): 136 s on 8 vCPUs (AMD EPYC).", "HSE06 single points in our DFT code, with a search for lower electronic states (96 atoms): 1,862 s on 16 vCPUs (Intel Xeon)."]}